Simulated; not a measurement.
{"formula": "Ca3SeS2", "space_group": "P-3m1", "property": "effective masses", "method": {"name": "r²SCAN without spin–orbit coupling or phonons, as the bare bands' conductivity masses, averaged over each edge's carriers at 300 K", "program": "The DFT code and BoltzTraP2 26.3.1", "known_error": "In our tests against HSE06 with spin–orbit coupling, r²SCAN's mean masses were 8% off for the electrons of 12 semiconductors and 13% off for the holes of nine, which were mostly too light."}, "notes": ["A carrier's mass is the harmonic mean over directions.", "The distance to the next band is the least at one k-point, among the states within 0.1 eV of the edge.", "Spin–orbit coupling splits a degenerate valence top, and can make the holes' density-of-states mass lighter.", "The remaining notes are on the crystal's structure and ground state.", "The gap in r²SCAN is typically 20 to 30% too narrow, by our tests."], "structure": {"cell": {"a": 4.083, "c": 10.008}, "sites": [["Ca", "1a", 0, 0, 0], ["Ca", "2d", "1/3", "2/3", 0.3255], ["Se", "1b", 0, 0, 0.5], ["S", "2d", "1/3", "2/3", 0.8372]], "relaxed_in": "r²SCAN", "starting_structure": "a calculated one from the Open Quantum Materials Database"}, "values": {"electron_mass_mₑ": 0.42, "electron_masses_by_direction_mₑ": {"in the ab plane": 0.42, "along c": 0.43}, "electron_density_of_states_mass_mₑ": 1.1, "effective_density_of_conduction_states_at_300_K_per_cm3": 2.8e+19, "conduction_bottom_at": "M", "distance_to_the_next_conduction_band_eV": 1.66, "hole_mass_mₑ": 0.86, "hole_masses_by_direction_mₑ": {"in the ab plane": 0.72, "along c": 1.4}, "hole_density_of_states_mass_mₑ": 1.3, "effective_density_of_valence_states_at_300_K_per_cm3": 3.9e+19, "valence_top_at": "Γ", "distance_to_the_next_valence_band_eV": 0.0}, "ground_state": {"method": "r²SCAN", "program": "dft", "energy_above_hull_meV_per_atom": 7, "magnetic_order": "none"}, "notes_on_the_results": {"notes": ["Two bands meet at the valence top."]}, "run_times": {"this_property": ["r²SCAN single point with band energies, 4 runs (6 atoms, 72 k-points): from 8 s (bands at 50 k-points) to 16 s (bands at 182 k-points) on 4 vCPUs (AMD EPYC), summing to 50 s.", "r²SCAN single point with band energies, 2 runs (6 atoms, 72 k-points, bands at 320 k-points): 6 to 7 s each on 16 vCPUs (AMD EPYC).", "BoltzTraP2, band interpolation and Boltzmann transport (6 atoms, 4 bands, 554 irreducible k-points): 29 s on 4 vCPUs (AMD EPYC).", "Together these used 8.7 vCPU-minutes."]}}